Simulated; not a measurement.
{"formula": "La2PtAu3Ga4", "space_group": "P-4m2", "property": "orbital make-up of the electronic states", "method": {"name": "r²SCAN, with Löwdin's projections of the states", "program": "our DFT code", "known_error": "In our tests on 61 crystals, our DFT code and VASP agreed within 0.05 eV on a centre and 1 point on a share nine times in ten, but another choice of orbitals often changes a share by 10 to 60% of itself, and typically moves a centre by 0.1 eV, or by 0.3 for an early metal's d and 0.7 for a metal's p."}, "notes": ["Our DFT code projects the states on free atoms' orbitals, made orthogonal by Löwdin's method, and our own script averages over energy, so counts and shares are approximate.", "A shell's centre is the mean energy of the middle 80% of its filled states, over all its element's atoms, and its marks are the means around their 10% and 90% points. Its count includes its share of the bonds, so a formally empty shell has one too.", "Energies are from the Fermi level, and states are counted down to −12 eV, or −17 for La 5d, Ga 4s and Ga 4p. A shell may have gaps between its marks, so its centre is a mean and needn't be a level. Weight in a distant band can pull a mark far out, and the centre too.", "Densities of states are of both spins, and are converged to about 5%, except beside narrow peaks and in dips. Those at the Fermi level are averaged over about 0.1 eV, so beside a steep edge they take in its tail.", "The rest of the states lies in shells that aren't named, such as most elements' outer s, or in no orbital, as between the atoms. Most metals' empty p shells aren't projected on, so their neighbours' counts and shares take in part of that weight.", "The d shell of La is wide enough to take in part of the neighbours' states, so its weight in the filled states and at the Fermi level can be too high.", "The f shell of La is empty in the free atom, so its count is mixed in from other states, and its weight in the filled states and at the Fermi level depends much on the projection.", "These states are calculated without spin–orbit coupling, which would split Au 5d and Pt 5d."], "values": {"filled_shells": {"La 5d": {"electrons_per_atom": 2.1, "centre_eV": -2.57, "lower_mark_eV": -7.2, "upper_mark_eV": -0.3}, "La 4f": {"electrons_per_atom": 0.2, "centre_eV": -2.0, "lower_mark_eV": -5.6, "upper_mark_eV": -0.2}, "Pt 5d": {"electrons_per_atom": 9.0, "centre_eV": -3.3, "lower_mark_eV": -5.0, "upper_mark_eV": -1.7}, "Au 5d": {"electrons_per_atom": 9.5, "centre_eV": -5.31, "lower_mark_eV": -6.4, "upper_mark_eV": -3.9}, "Ga 4s": {"electrons_per_atom": 1.2, "centre_eV": -6.67, "lower_mark_eV": -9.1, "upper_mark_eV": -1.8}, "Ga 4p": {"electrons_per_atom": 2.3, "centre_eV": -3.14, "lower_mark_eV": -6.8, "upper_mark_eV": -0.4}}, "states_at_the_fermi_level_per_eV_per_atom": 0.49, "mean_states_per_eV_per_atom_in_ranges_from_the_fermi_level": {"−1.5 to 0 eV": 0.51, "−0.3 to 0 eV": 0.47, "0 to 0.3 eV": 0.55, "0 to 1.5 eV": 0.42}, "shares_at_the_fermi_level_percent": {"Ga 4p": 37, "La 5d": 35, "Pt 5d": 7, "Au 5d": 7, "La 4f": 4, "Ga 4s": 3, "the rest": 7}, "states_at_the_fermi_level_per_eV_per_atom_of_its_element": {"La 5d": 0.85, "La 4f": 0.089, "Pt 5d": 0.35, "Au 5d": 0.11, "Ga 4s": 0.042, "Ga 4p": 0.45}}, "structure": {"cell": {"a": 4.443, "c": 10.387}, "sites": [["La", "2g", 0, 0.5, 0.2492], ["Pt", "1a", 0, 0, 0], ["Au", "1b", 0.5, 0.5, 0], ["Au", "2g", 0, 0.5, 0.6317], ["Ga", "1c", 0.5, 0.5, 0.5], ["Ga", "1d", 0, 0, 0.5], ["Ga", "2g", 0, 0.5, 0.8761]], "relaxed_in": "r²SCAN", "starting_structure": "a calculated one from the Alexandria database"}, "ground_state": {"method": "r²SCAN", "program": "our DFT code", "energy_above_hull_meV_per_atom": 27, "magnetic_order": "none"}, "notes_on_the_results": {"notes": ["Within 1.5 eV of the Fermi level the density of states, per eV and atom and averaged over about 0.1 eV, is highest (0.62) at −0.80 eV. Within 1.5 eV of the Fermi level it is lowest (0.36) at +1.30 eV."]}, "run_times": {"this_property": ["Our DFT code, r²SCAN single point with density of states (10 atoms, 256 k-points, 1,575-point k-mesh for the density of states): 34 s on 16 vCPUs (AMD EPYC)."]}}